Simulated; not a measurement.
{"formula": "Li2MgCdBi2", "space_group": "P-4m2", "property": "relaxed structure and formation energy", "method": {"name": "r²SCAN+rVV10", "program": "dft"}, "notes": ["A learned potential took the relaxation's first steps, and DFT finished it. No distortion of lower symmetry was looked for, except any that an order of spins or orbitals brings, so the crystal may be unstable against one.", "The hull is built from a list of measured and predicted phases of these elements, in the same method. Most of those were relaxed by a learned potential and then loosely by DFT, which in a few left the potential's cell as it was.", "Without spin–orbit coupling, which lowers free atoms of Tl, Pb, Bi and Po, the cohesive energy is too high.", "A label such as Li1 counts that element's sites, in the structure's order.", "The formation energy is relative to bcc Li, hcp Mg, hcp Cd and rhombohedral Bi.", "Our list of phases has no other structure of this formula, so none was compared.", "Without spin–orbit coupling, the gap in r²SCAN+rVV10 of a compound of Pb, Bi or Po can be far wider than the real one, as it is in PbTe and Bi₂Te₃.", "With spin–orbit coupling a gap in r²SCAN+rVV10 is usually too narrow, so it needn't be nearer the real one than the gap without."], "caution": "Some of these results are doubtful; see the notes after them.", "values": {"formation_energy_eV_per_atom": -0.418, "energy_above_hull_meV_per_atom": 5, "cohesive_energy_eV_per_atom": 2.33, "band_gap_eV": 0.24, "gap_is_direct": true, "least_direct_gap_eV": 0.24, "density_g_per_cm3": 6.05, "volume_Å3_per_atom": 26.0, "magnetic_order": "none", "formation_energy_with_spin_orbit_eV_per_atom": -0.397, "band_gap_with_spin_orbit_eV": 0.0, "states_at_fermi_level_with_spin_orbit_per_eV_per_atom": null, "dimensions_of_bonding": 3, "is_polar": false, "nearest_neighbours_Å": {"Li–Bi": 2.92, "Mg–Bi": 2.92, "Cd–Bi": 2.96}, "neighbours": {"Li1": "4 Bi at 2.92 Å, 2 Cd at 3.39 Å and 4 Mg at 3.39 Å", "Li2": "4 Bi at 2.96 Å, 2 Mg at 3.39 Å and 4 Cd at 3.39 Å", "Mg": "4 Bi at 2.92 Å and 6 Li at 3.39 Å", "Cd": "4 Bi at 2.96 Å and 6 Li at 3.39 Å", "Bi": "4 Li (2 at 2.92 and 2 at 2.96 Å), 2 Mg at 2.92 Å and 2 Cd at 2.96 Å"}, "lowest_mixture_of_other_formulas": [{"formula": "LiCdBi", "space_group": "F-43m", "share_of_atoms": 0.5, "formation_energy_eV_per_atom": -0.319, "structure_is_by_analogy": true}, {"formula": "LiMgBi", "space_group": "F-43m", "share_of_atoms": 0.5, "formation_energy_eV_per_atom": -0.526, "structure_is_from": "the Materials Project"}], "energy_above_that_mixture_meV_per_atom": 5}, "structure": {"cell": {"a": 4.799, "c": 6.775}, "sites": [["Li", "1a", 0, 0, 0], ["Li", "1c", 0.5, 0.5, 0.5], ["Mg", "1b", 0.5, 0.5, 0], ["Cd", "1d", 0, 0, 0.5], ["Bi", "2g", 0, 0.5, 0.2449]], "relaxed_in": "r²SCAN+rVV10", "before_relaxation": {"source": "a calculated one, made by putting other elements into a structure from the Materials Project or the Crystallography Open Database and relaxing it with the learned potential PET-OMat", "space_group": "P-4m2", "cell": {"a": 4.878, "c": 6.878}, "sites": [["Li", "1a", 0, 0, 0], ["Li", "1c", 0.5, 0.5, 0.5], ["Mg", "1b", 0.5, 0.5, 0], ["Cd", "1d", 0, 0, 0.5], ["Bi", "2g", 0, 0.5, 0.245]]}}, "notes_on_the_results": {"notes": ["The values with spin–orbit coupling rest on a further run, with no atom moved. All the others leave it out. In our tests on four compounds of Pb, formation energies lay 0.12 eV per atom below measured enthalpies on average without the coupling, and 0.03 below with it. Its states at the Fermi level have no value with spin–orbit coupling, since the mesh of k-points doesn't resolve so few.", "With a gap as narrow as this crystal's, r²SCAN+rVV10 can put the wrong valley lowest, as it does in Ge.", "No moments survive from a start with parallel spins.", "The band gap is direct, at Γ.", "With spin–orbit coupling it has no gap, as the valence and conduction bands touch."], "on_the_method": {"known_error": "On compounds with a large volume per atom in our tests, it missed measured formation enthalpies by 0.06 eV per atom and volumes by 1.7% on average. Its competing phases and elements may have used any of our builds. Put on one zero, their energies agreed within 0.13 meV per atom in nine of ten, but about one magnetic run in fifty ended in another state."}}, "run_times": {"relaxation_and_ground_state": ["r²SCAN+rVV10 single point, 5 runs (6 atoms): from 7 s (72 k-points, light settings) to 13 s (256 k-points) on 4 vCPUs (Intel Xeon), summing to 52 s.", "r²SCAN+rVV10 relaxation (6 atoms, 108 k-points, 5 steps): 16 s on 4 vCPUs (Intel Xeon).", "r²SCAN+rVV10 single point with band energies, 4 runs (6 atoms, 150 k-points): from 9 s (bands at 10 k-points) to 15 s (bands at 97 k-points) on 4 vCPUs (Intel Xeon), summing to 50 s.", "r²SCAN+rVV10+SOC single point with band energies (6 atoms, 72 k-points, bands at 10 k-points): 23 s on 4 vCPUs (Intel Xeon).", "r²SCAN+rVV10+SOC single point with band energies (6 atoms, 72 k-points, with a search for the band edges over many further k-points): 40 s on 16 vCPUs (Intel Xeon).", "r²SCAN+rVV10+SOC single point with density of states (6 atoms, 108 k-points, 864-point k-mesh for the density of states): 38 s on 16 vCPUs (Intel Xeon).", "Together these used 30 vCPU-minutes."]}}